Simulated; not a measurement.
{"material": "amorphous SiO₂/largely crystalline HfO₂ with an oxide layer of 75% Ba and 25% Ag", "family": "dipole layers between amorphous silica and largely crystalline hafnia", "design": {"dopant": "Ba", "codopant": "Ag", "share": 25}, "added_cations_1e14_per_cm2": {"Ag": 1.81, "Ba": 5.44}, "method": "Learned potentials made this structure. NEP89 quenched the two films, and PET-MAD relaxed them, and then, with every mass set to 25 u, melted the middle of the stack at 5000 K, held it at 3200 K for 4.5 ps, cooled it to 1400 K in 9 ps and then to 100 K, and relaxed it. r²SCAN at 500 eV (PAW, Γ point, dipole correction) then relaxed it for up to 12 steps, towards 0.12 eV/Å. Atoms tagged 0 stayed where the potentials put them, and those tagged 2 moved as one body. The undoped stacks' and crystalline oxides' values were calculated beforehand in the DFT code, with the same PAW files. A threshold shift is the vacuum step of a blank, which is the same stack with a layer of HfO₂, less this stack's.", "check_against_measurements": "This method missed its check: for six elements, differences between mean shifts were 0.32 V off, where 0.25 was allowed and predicting no change gives 0.44. That supports a large change's direction, and not its size. The other quantities are unchecked. No measured shift was compared for Ag. No measured shift was compared for Ba.", "limits": "There is no silicon channel, gate metal or fixed charge, and the layer was put at the interface by hand. The potentials have no explicit long-range electrostatics. PET-MAD's energies favour large dipoles more than r²SCAN's do, so it probably exaggerates differences between layers. The slab's free faces can set its gap. The melt's height is fixed by an assumed volume for each oxide, which the added thickness mostly repeats.", "note": "This is one small glass. Its step scatters from glass to glass by 0.6 to 1.2 V, depending on the layer, so only the mean of many is a prediction. A state's shares are as the DFT code divides it among the atoms, and another division would give other shares.", "zero_of_the_shifts": "The blank only adds HfO₂ to HfO₂, which should shift nothing, yet its vacuum step lies 0.26 ± 0.05 V from that of the stack with no layer, for an unknown cause. So the zero of these shifts is unsure by about that much, and those from the blank were mostly more negative than the measured ones.", "threshold_shift_of_all_cells_V": {"mean": -1.365, "standard_error": 0.095, "cells": 126, "mean_from_the_stack_with_no_layer": -1.102}, "r2SCAN": {"vacuum_step_hafnia_less_silica_eV": 1.247, "slab_gap_eV": 2.307, "highest_filled_state_shares": {"O": 0.94, "Si": 0.0, "Hf": 0.06, "Ba": 0.0, "Ag": 0.0}, "lowest_empty_state_shares": {"O": 0.49, "Si": 0.08, "Hf": 0.0, "Ba": 0.05, "Ag": 0.38}, "threshold_shift_V": -1.701, "largest_force_left_eV_per_angstrom": 0.106, "dopants": {"Ag": {"effective_coordination_number": 1.91, "oxygen_bond_angstrom": 2.135, "share_of_its_oxygens_on_Si": 0.75, "share_of_its_oxygens_on_Hf": 0.25}, "Ba": {"effective_coordination_number": 5.34, "oxygen_bond_angstrom": 2.701, "share_of_its_oxygens_on_Si": 0.39, "share_of_its_oxygens_on_Hf": 0.61}}, "Si_O_Si_bridges": 45, "oxygens_on_one_Si": 6, "O_O_bonds": 0}, "structure_from_the_learned_potentials": {"cell_angstrom": [10.5, 10.5, 30.0], "elements": "O O Si Si Si O O O Si O O Si O O Si O Si O Si Si O O O O O Si O Si O O O O Si O Si Si O O Si O O O O Si O O O O O O Si O O Si O O O O O O Si O Si O Si Si O O O Si Si O O O O O O O Hf O O Hf O Hf O Hf Hf O Hf O Hf Hf O O Hf O O O Hf O O O O O O Hf O O Hf O O Hf O O Hf O Hf O Hf O Hf Hf Hf O Hf O Hf O O O Hf O O O O O O O O O Hf O O Hf O Ba Ba Ba O Ag Ba O O Ag O Ba Ba O O", "tags": "111000111001100110111010000111100000001000100111101011110011111010111000221111211121221112211211222122211221112111112111122122111212121122111112111111111111111", "positions_angstrom": [[5.945, 8.158, 9.638], [9.54, 0.871, 10.791], [0.47, 6.004, 11.175], [5.177, 0.056, 7.076], [10.236, 8.836, 7.462], [8.065, 0.122, 8.775], [3.219, 3.23, 12.238], [3.45, 9.431, 9.688], [5.715, 0.027, 12.812], [1.141, 4.42, 7.855], [4.697, 5.555, 5.895], [1.736, 3.591, 12.795], [7.162, 0.205, 13.431], [2.021, 5.082, 5.49], [1.091, 3.98, 6.289], [1.409, 5.02, 12.081], [3.858, 8.216, 13.767], [6.965, 6.523, 7.038], [9.085, 10.064, 9.87], [4.834, 4.606, 9.716], [1.112, 6.226, 9.698], [5.476, 10.496, 8.639], [8.107, 6.804, 9.434], [4.266, 1.364, 6.676], [8.49, 2.088, 7.046], [3.159, 6.142, 6.021], [2.283, 10.496, 5.705], [5.082, 9.507, 9.84], [9.526, 5.325, 11.275], [1.446, 0.222, 10.675], [5.285, 5.752, 10.744], [9.384, 10.019, 6.666], [2.674, 8.983, 6.219], [4.204, 9.258, 6.796], [2.622, 1.268, 6.689], [8.585, 3.684, 6.702], [8.774, 4.814, 7.882], [2.877, 6.382, 7.608], [2.672, 0.371, 9.671], [6.706, 0.15, 6.469], [2.934, 7.616, 5.337], [1.292, 8.655, 7.05], [0.264, 10.135, 12.833], [8.154, 0.487, 7.197], [1.854, 2.555, 6.11], [8.286, 9.045, 10.811], [3.221, 4.636, 9.489], [4.799, 9.572, 13.761], [5.294, 3.263, 10.529], [9.471, 7.399, 7.269], [4.331, 2.364, 11.475], [7.084, 4.106, 6.111], [7.032, 7.205, 11.906], [0.411, 0.826, 11.723], [5.575, 10.011, 11.281], [0.194, 7.988, 14.285], [10.009, 3.853, 5.856], [5.543, 4.683, 8.259], [3.607, 7.621, 15.215], [0.418, 7.533, 11.777], [7.32, 7.794, 10.428], [6.424, 5.101, 13.228], [0.882, 8.552, 12.977], [2.164, 1.002, 8.248], [5.769, 6.164, 12.247], [2.068, 5.464, 8.671], [0.717, 2.327, 12.269], [3.651, 1.398, 10.401], [5.137, 1.592, 12.661], [8.352, 6.4, 7.901], [6.032, 5.204, 6.785], [10.206, 9.215, 9.042], [9.363, 3.338, 23.018], [1.857, 10.198, 22.4], [2.071, 1.781, 20.896], [7.882, 9.166, 21.029], [7.174, 1.431, 16.849], [4.638, 1.47, 21.064], [3.3, 8.598, 22.848], [4.925, 9.159, 17.458], [5.15, 3.647, 19.752], [9.338, 7.775, 17.833], [9.942, 8.682, 24.663], [5.865, 3.678, 21.698], [1.888, 1.603, 24.325], [3.069, 1.562, 22.662], [6.398, 10.457, 18.059], [4.85, 5.585, 21.605], [8.99, 1.925, 17.882], [4.117, 3.38, 22.814], [8.674, 1.419, 22.814], [3.512, 1.762, 19.447], [2.534, 6.957, 18.735], [6.798, 4.754, 23.559], [5.89, 0.018, 21.846], [2.836, 10.466, 18.858], [9.754, 7.032, 22.777], [7.2, 7.745, 24.59], [5.925, 6.618, 23.638], [10.424, 8.502, 19.933], [9.868, 10.173, 22.523], [1.493, 3.554, 22.525], [1.969, 8.65, 24.478], [7.658, 4.474, 21.004], [7.858, 0.738, 19.325], [0.614, 6.924, 24.238], [1.711, 6.814, 22.54], [4.915, 1.533, 17.995], [6.579, 7.687, 20.51], [2.325, 5.124, 20.735], [1.88, 5.029, 24.548], [5.828, 3.284, 17.576], [2.444, 3.382, 18.923], [10.084, 3.39, 18.912], [9.57, 10.366, 20.286], [7.841, 6.788, 19.209], [8.708, 5.242, 22.779], [5.092, 7.019, 19.282], [0.955, 3.399, 20.454], [4.554, 4.925, 17.6], [1.104, 6.943, 20.363], [3.011, 5.175, 22.839], [0.5, 3.386, 24.219], [2.918, 8.207, 20.892], [8.37, 8.541, 23.185], [9.884, 1.421, 24.506], [3.73, 8.685, 19.046], [10.189, 5.161, 21.005], [9.767, 1.718, 21.102], [7.367, 10.335, 23.182], [3.954, 5.325, 19.474], [9.904, 5.212, 24.559], [7.776, 9.113, 17.49], [5.384, 8.39, 22.401], [7.398, 6.862, 22.165], [0.325, 8.654, 16.94], [3.93, 6.765, 23.9], [4.296, 0.022, 23.086], [5.533, 9.556, 19.968], [10.348, 0.599, 18.602], [8.83, 4.962, 19.404], [6.832, 1.962, 22.133], [7.71, 3.812, 18.047], [0.676, 10.271, 24.112], [4.583, 7.088, 12.838], [1.591, 6.386, 16.28], [8.888, 9.858, 15.143], [5.923, 6.923, 16.584], [1.702, 3.775, 14.377], [9.276, 3.426, 10.248], [8.845, 6.234, 13.698], [2.485, 8.7, 13.006], [10.413, 6.176, 18.654], [3.707, 3.72, 15.048], [5.668, 3.553, 15.655], [1.523, 0.349, 16.675], [7.336, 2.682, 14.226], [9.763, 1.6, 16.099], [8.69, 6.782, 16.237]]}, "structure_after_r2SCAN": {"cell_angstrom": [10.5, 10.5, 30.0], "elements": "O O Si Si Si O O O Si O O Si O O Si O Si O Si Si O O O O O Si O Si O O O O Si O Si Si O O Si O O O O Si O O O O O O Si O O Si O O O O O O Si O Si O Si Si O O O Si Si O O O O O O O Hf O O Hf O Hf O Hf Hf O Hf O Hf Hf O O Hf O O O Hf O O O O O O Hf O O Hf O O Hf O O Hf O Hf O Hf O Hf Hf Hf O Hf O Hf O O O Hf O O O O O O O O O Hf O O Hf O Ba Ba Ba O Ag Ba O O Ag O Ba Ba O O", "tags": "111000111001100110111010000111100000001000100111101011110011111010111000221111211121221112211211222122211221112111112111122122111212121122111112111111111111111", "positions_angstrom": [[5.934, 8.167, 9.653], [9.537, 0.799, 10.807], [0.255, 5.819, 11.177], [5.177, 0.056, 7.076], [10.236, 8.836, 7.462], [8.065, 0.122, 8.775], [3.061, 3.301, 12.092], [3.454, 9.429, 9.666], [5.446, 0.046, 12.823], [1.141, 4.42, 7.855], [4.697, 5.555, 5.895], [1.633, 3.471, 12.849], [6.792, 0.17, 13.63], [2.021, 5.082, 5.49], [1.091, 3.98, 6.289], [1.095, 4.897, 12.256], [3.624, 8.139, 13.669], [6.965, 6.523, 7.038], [9.056, 10.021, 9.868], [4.81, 4.622, 9.706], [1.11, 6.11, 9.792], [5.476, 10.496, 8.639], [8.096, 6.83, 9.421], [4.266, 1.364, 6.676], [8.49, 2.088, 7.046], [3.159, 6.142, 6.021], [2.283, 10.496, 5.705], [5.08, 9.518, 9.849], [9.329, 5.116, 11.106], [1.458, 0.175, 10.672], [5.158, 5.828, 10.705], [9.384, 10.019, 6.666], [2.674, 8.983, 6.219], [4.204, 9.258, 6.796], [2.622, 1.268, 6.689], [8.585, 3.684, 6.702], [8.774, 4.814, 7.882], [2.877, 6.382, 7.608], [2.67, 0.361, 9.664], [6.706, 0.15, 6.469], [2.934, 7.616, 5.337], [1.292, 8.655, 7.05], [0.196, 9.94, 12.765], [8.154, 0.487, 7.197], [1.854, 2.555, 6.11], [8.247, 9.035, 10.822], [3.217, 4.594, 9.427], [4.342, 9.614, 13.546], [5.258, 3.304, 10.553], [9.471, 7.399, 7.269], [4.223, 2.419, 11.434], [7.084, 4.106, 6.111], [6.994, 7.161, 11.91], [0.406, 0.685, 11.742], [5.56, 10.067, 11.271], [0.025, 7.864, 14.292], [10.009, 3.853, 5.856], [5.543, 4.683, 8.259], [3.316, 7.741, 15.163], [0.034, 7.333, 11.779], [7.299, 7.77, 10.449], [6.369, 4.953, 13.034], [0.68, 8.314, 12.92], [2.164, 1.002, 8.248], [5.713, 6.127, 12.215], [2.068, 5.464, 8.671], [0.682, 2.141, 12.38], [3.636, 1.436, 10.322], [4.903, 1.613, 12.663], [8.352, 6.4, 7.901], [6.032, 5.204, 6.785], [10.206, 9.215, 9.042], [8.774, 4.141, 23.066], [1.268, 11.001, 22.447], [1.493, 2.576, 20.943], [7.301, 9.963, 21.068], [6.524, 2.27, 16.973], [4.048, 2.237, 21.11], [2.711, 9.402, 22.896], [4.355, 9.906, 17.467], [4.553, 4.421, 19.814], [8.875, 8.589, 17.909], [9.353, 9.485, 24.711], [5.293, 4.483, 21.775], [1.299, 2.406, 24.372], [2.48, 2.365, 22.709], [5.834, 11.192, 18.082], [4.27, 6.396, 21.654], [8.376, 2.731, 17.944], [3.528, 4.183, 22.862], [8.085, 2.222, 22.862], [2.941, 2.563, 19.494], [1.984, 7.758, 18.814], [6.209, 5.558, 23.607], [5.3, 0.81, 21.9], [2.267, 11.26, 18.889], [9.165, 7.835, 22.825], [6.611, 8.548, 24.637], [5.336, 7.422, 23.686], [9.837, 9.291, 19.921], [9.279, 10.976, 22.571], [0.904, 4.357, 22.573], [1.38, 9.453, 24.526], [7.061, 5.296, 21.051], [7.277, 1.499, 19.359], [0.025, 7.728, 24.286], [1.122, 7.617, 22.587], [4.279, 2.336, 17.98], [6.02, 8.474, 20.556], [1.746, 5.92, 20.768], [1.291, 5.832, 24.595], [5.259, 4.09, 17.643], [1.8, 4.125, 18.941], [9.489, 4.186, 18.957], [8.982, 11.165, 20.334], [7.301, 7.607, 19.228], [8.118, 6.045, 22.827], [4.542, 7.805, 19.325], [0.355, 4.166, 20.506], [3.908, 5.683, 17.659], [0.547, 7.737, 20.439], [2.422, 5.978, 22.887], [-0.089, 4.19, 24.267], [2.33, 9.016, 20.934], [7.781, 9.344, 23.232], [9.295, 2.225, 24.554], [3.166, 9.496, 19.093], [9.607, 5.967, 21.058], [9.192, 2.522, 21.135], [6.778, 11.138, 23.23], [3.402, 6.131, 19.557], [9.315, 6.016, 24.607], [7.277, 9.91, 17.494], [4.795, 9.193, 22.449], [6.806, 7.665, 22.213], [-0.152, 9.438, 16.923], [3.341, 7.568, 23.947], [3.706, 0.826, 23.134], [4.968, 10.341, 19.981], [9.754, 1.413, 18.635], [8.256, 5.766, 19.474], [6.246, 2.759, 22.165], [7.114, 4.609, 18.186], [0.087, 11.075, 24.16], [4.608, 7.042, 12.96], [1.238, 6.932, 16.538], [8.804, 9.985, 14.983], [5.505, 7.638, 16.713], [1.702, 3.472, 14.434], [9.106, 3.093, 10.627], [8.59, 6.143, 14.023], [2.273, 8.265, 12.755], [9.876, 6.959, 18.687], [3.573, 4.26, 15.049], [5.487, 4.612, 15.755], [0.941, 1.404, 16.749], [6.792, 2.809, 14.51], [9.093, 2.508, 16.108], [8.252, 7.6, 16.216]]}, "run_times": ["melt and quench of 2 cells with the learned potential PET-MAD, 64 runs (159 atoms): 2,078 to 5,082 s each on 4 vCPUs (AMD EPYC, Intel Xeon).", "r²SCAN relaxation, 126 runs (159 atoms): 127 to 819 s each on 16 vCPUs (AMD EPYC, Intel Xeon).", "HSE06 single point, 4 runs (159 atoms): 568 to 1,014 s each on 16 vCPUs (AMD EPYC, Intel Xeon)."]}